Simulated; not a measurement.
{"formula": "Sc2CoSi2", "space_group": "C2/m", "property": "Bader charges", "method": {"name": "r²SCAN, with Bader's analysis of the density", "program": "our DFT code", "known_error": "In our tests on over 100 crystals, our DFT code's and VASP's mean charges of an element differed by 0.01 e in the median, and by about 0.3 e at most, in perchlorates, where our DFT code's match a calculation with all the electrons."}, "notes": ["Sites are numbered by element in the order of the structure's list, and are given only where an element's atoms differ by 0.05 e or more.", "A Bader charge is not an oxidation state: in a salt it's usually smaller, and in an alloy it also counts how the atoms share the space.", "Our own script averages the atoms' charges, and gives any maximum of the density on a bond between two like atoms of a non-metal or metalloid to those atoms.", "Electrons between the atoms, as in an electride, count as an atom's unless the density has a maximum there.", "The remaining notes are on the crystal's structure and ground state.", "r²SCAN puts the magnetic metals Cr, Fe and Co too low in energy beside many of their compounds, so one that has been made can seem unstable, most of all where that element is among its competing phases.", "r²SCAN can give a metal moments that are too large, or that the real one lacks, and can choose the wrong order."], "caution": "The crystal's structure or ground state is in some doubt; see the notes after the results.", "values": {"mean_charges_e": {"Sc": 1.52, "Co": -0.84, "Si": -1.1}, "charges_of_unlike_sites_e": {"Sc1": 1.55, "Sc2": 1.49, "Si1": -0.65, "Si2": -1.55}, "mean_basin_volumes_Å3": {"Sc": 11.3, "Co": 15.5, "Si": 21.1}}, "structure": {"cell": {"a": 9.813, "b": 3.959, "c": 9.433, "beta": 118.87}, "sites": [["Sc", "4i", 0.0011, 0, 0.3285], ["Sc", "4i", 0.1853, 0, 0.1038], ["Co", "4i", 0.2733, 0, 0.6259], ["Si", "4i", 0.3541, 0, 0.4321], ["Si", "4i", 0.4908, 0, 0.1255]], "relaxed_in": "r²SCAN", "starting_structure": "a calculated one from the Materials Project"}, "ground_state": {"method": "r²SCAN", "program": "our DFT code", "energy_above_hull_meV_per_atom": 3, "magnetic_order": "ferrimagnetic", "kind_of_order_is_decided_in_this_method": false}, "notes_on_the_results": {"notes": ["The remaining notes are on the crystal's structure and ground state.", "The magnetic order is undecided, since the lowest states are too close to rank with confidence."]}, "run_times": {"this_property": ["Our DFT code, r²SCAN single point with Bader charges (10 atoms, 800 k-points, spin-polarised): 40 s on 16 vCPUs (AMD EPYC)."]}}